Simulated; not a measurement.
{"formula": "Zr4GeSb", "space_group": "P4/mcc", "property": "plasma frequency and Fermi velocity", "method": {"name": "r²SCAN", "program": "The DFT code and BoltzTraP2 26.3.1", "known_error": "In our tests on 28 metals, its plasma frequencies missed the measured ones by 13% in the median and were mostly too high, most of all in the magnets Fe and FeSn, at 1.7 and 2.6 times the measured."}, "notes": ["BoltzTraP2 interpolated the bands from 90 irreducible k-points. The sums over the Fermi surface are at 300 K, without spin–orbit coupling. The plasma frequency is Drude's, unscreened. All electrons are taken to have one mean free path λ, which isn't calculated. Correlations that make electrons heavier are left out."], "structure": {"cell": {"a": 6.736, "c": 5.657}, "sites": [["Zr", "8m", 0.1452, 0.3359, 0], ["Ge", "2a", 0, 0, 0.25], ["Sb", "2c", 0.5, 0.5, 0.25]], "relaxed_in": "r²SCAN", "starting_structure": "a calculated one from the Alexandria database"}, "values": {"plasma_frequency_eV": 3.13, "rms_fermi_velocity_1e5_m_per_s": 4.53, "resistivity_times_mean_free_path_1e-16_ohm_m2": 25.1, "lowest_plasma_frequency_eV": 1.73, "highest_plasma_frequency_eV": 4.83, "resistivity_times_mean_free_path_along_best_axis_1e-16_ohm_m2": 11.7, "resistivity_times_mean_free_path_along_worst_axis_1e-16_ohm_m2": 59.1}, "ground_state": {"method": "r²SCAN", "program": "dft", "energy_above_hull_meV_per_atom": 86, "magnetic_order": "none"}, "notes_on_the_results": {"notes": ["The plasma frequency is 1.73 eV in the ab plane and 4.83 along c, with a root mean square of 3.13. On their own k-mesh, these sums have 0.39 states per eV and atom at the Fermi level.", "The resistivity times λ is 59.1 × 10⁻¹⁶ Ω m² in the ab plane and 11.7 along c, with a harmonic mean of 25.1."]}, "run_times": {"this_property": ["r²SCAN single point with band energies (12 atoms, 160 k-points, bands at 42 k-points): 38 s on 4 vCPUs (Intel Xeon).", "r²SCAN single point with band energies, 2 runs (12 atoms, 160 k-points): 8 s (bands at 90 k-points) and 23 s (bands at 320 k-points) on 16 vCPUs (AMD EPYC).", "BoltzTraP2, band interpolation and Boltzmann transport, 2 runs (12 atoms): 3 s (8 bands, 42 irreducible k-points) and 3 s (9 bands, 90 irreducible k-points) on 4 vCPUs (Intel Xeon).", "Together these used 11 vCPU-minutes."]}}